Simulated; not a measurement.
{"material": "amorphous Hf₉₂Nb₈ oxide", "nominal_atomic_percent": {"Hf": 30.26, "Nb": 2.63, "O": 67.11}, "how_its_cells_were_made": "The learned potential PET-MAD-S 1.6 cooled 6 melts of about 100 atoms (starting temperature 4300 to 4500 K) at 94 to 99 K/ps, with its pressure corrected to DFT's, to 45% of their starting temperature, and then to 300 K in a few ps. VASP, in r²SCAN+rVV10 without spin, then relaxed each glass's atoms and volume at 0 K. Springs kept the hot anions from pairing. So fast a quench leaves more disorder than a real glass has, and the composition may really crystallise or unmix.", "cell": "Number 2 of 6. One cell's values scatter about the glass's.", "atoms_in_the_cell": {"Hf": 29, "Nb": 4, "O": 68}, "structure": {"method": "A learned potential's quench, last relaxed in r²SCAN+rVV10 by our DFT code.", "cubic_cell_side_angstrom": 10.941, "positions_angstrom": {"Hf": [[7.12, 7.86, 0.12], [4.22, 1.85, 7.18], [10.19, 10.19, 0.96], [3.46, 6.75, 0.06], [2.25, 2.53, 4.88], [6.05, 2.71, 4.37], [1.2, 7.81, 2.08], [10.59, 2.15, 10.13], [9.55, 1.8, 3.93], [6.24, 7.45, 3.34], [5.32, 4.49, 9.38], [1.08, 5.96, 4.56], [7.39, 10.55, 2.55], [4.15, 5.29, 6.1], [4.24, 9.94, 1.76], [6.4, 4.78, 1.43], [5.1, 9.62, 9.08], [8.35, 10.73, 9.19], [0.86, 9.88, 4.7], [10.74, 4.76, 7.11], [2.26, 7.06, 8.14], [5.35, 1.5, 10.75], [10.63, 7.75, 9.72], [3.5, 4.51, 2.36], [0.14, 1.59, 7.0], [8.57, 5.09, 9.44], [7.9, 2.64, 7.17], [7.21, 5.59, 6.04], [1.94, 10.3, 7.83]], "Nb": [[4.37, 8.71, 5.68], [9.23, 5.19, 3.38], [8.38, 8.89, 5.85], [2.03, 1.62, 1.35]], "O": [[0.1, 3.22, 8.33], [6.06, 8.85, 1.85], [6.16, 1.96, 6.52], [3.65, 5.83, 9.04], [7.44, 6.62, 1.8], [7.77, 3.68, 5.29], [6.4, 0.53, 9.33], [8.71, 4.69, 7.33], [5.02, 6.04, 2.6], [7.85, 6.34, 4.24], [1.37, 5.95, 6.58], [0.49, 9.62, 2.68], [0.85, 0.39, 0.47], [7.46, 1.34, 3.81], [6.74, 5.67, 10.43], [9.36, 1.73, 5.88], [5.69, 5.37, 7.45], [3.32, 8.72, 8.5], [10.52, 5.94, 8.71], [8.38, 10.16, 7.14], [4.22, 1.95, 4.91], [0.68, 3.36, 5.83], [4.33, 10.49, 10.76], [4.33, 4.92, 0.43], [7.38, 9.24, 4.18], [5.23, 3.44, 2.64], [0.33, 10.55, 6.54], [7.07, 9.06, 9.4], [5.08, 7.86, 10.49], [8.1, 7.32, 6.77], [2.31, 6.02, 1.78], [7.12, 3.66, 8.74], [1.66, 7.06, 10.15], [2.27, 2.92, 2.85], [3.33, 3.64, 6.72], [2.66, 9.67, 5.81], [2.96, 8.44, 1.28], [8.24, 9.47, 1.01], [10.23, 3.58, 3.41], [8.79, 7.02, 10.21], [4.59, 2.67, 9.01], [9.15, 1.51, 8.34], [4.59, 9.03, 3.83], [0.86, 0.78, 8.8], [1.57, 7.8, 4.16], [5.65, 7.13, 5.31], [2.89, 0.24, 2.48], [3.85, 0.17, 8.19], [9.4, 3.77, 10.49], [0.61, 1.06, 4.31], [7.92, 4.11, 2.53], [10.74, 6.23, 2.8], [3.51, 2.14, 0.46], [10.77, 8.19, 0.74], [0.82, 8.49, 8.12], [9.19, 0.84, 10.82], [10.06, 8.85, 5.08], [2.79, 4.86, 4.37], [10.13, 5.5, 5.19], [2.23, 1.3, 6.56], [9.36, 0.28, 2.58], [9.9, 9.6, 9.76], [6.23, 3.22, 0.14], [5.52, 9.47, 6.87], [0.87, 2.92, 0.57], [3.43, 7.17, 6.4], [5.84, 0.54, 1.66], [5.57, 4.62, 4.97]]}}, "density": {"method": "The volume that VASP's r²SCAN+rVV10 gave after the learned potential's quench.", "known_error": "It was 4% from the measured density (root mean square) in 45 oxide glasses and dense films.", "g_per_cm3": 8.41}, "thermal_conductivity": {"method": "Calculated by the harmonic theory of Allen and Feldman, in r²SCAN+rVV10 without spin, by our plane-wave PAW DFT code. That relaxed the cell's atoms again at its volume, to 0.003 eV/Å, and found its force constants by perturbation theory, at 500 eV and Γ. They were interpolated to 4×4×4 wavevectors, with the long-ranged forces of the Born charges. A mode's diffusivity sums its couplings to the others by the heat flux, and we gave that sum's delta function a Gaussian's standard deviation of 1.1 meV, which is four spacings of the lower half of the modes. The modes have Bose–Einstein statistics, and the structure is frozen at every temperature. Anharmonicity, the long free paths of sound waves, any electrons' heat and a film's interfaces are left out.", "known_error": "It usually reads low, and it failed its check on films. For about 55 bulk oxide glasses at room temperature, it gave a median 0.8 of the measured value, and 0.65 to 1.1 for eight in ten. About a quarter of those were measured as diffusivities, which we multiplied by our own heat capacities. For 19 oxide and nitride films the median was 0.8 too, but that range was 0.5 to 1.6, and it predicted the changes between one laboratory's films no better than assuming none. In–Zn and In–Ga–Zn oxides read 0.45 to 0.75, and no oxide of Hf or Zr could be checked. Other temperatures are nearly unchecked, and the cold values can be much lower still, as Si₃N₄'s was at 100 K.", "at_300_k_w_per_m_k": 0.797, "along_x_y_and_z_at_300_k_w_per_m_k": [0.856, 0.754, 0.782], "by_temperature_w_per_m_k": {"100 K": 0.386, "150 K": 0.534, "200 K": 0.649, "250 K": 0.735, "300 K": 0.797, "400 K": 0.878, "500 K": 0.923, "600 K": 0.951}}, "dielectric_response": {"method": "Perturbation theory in r²SCAN+rVV10 by our DFT code, on a shifted 2×2×2 mesh, with the ions' part from the harmonic modes at Γ. One soft mode can dominate that part in a cell.", "known_error": "These weren't themselves checked against measurements. In 356 oxide cells both constants were a median 2% above those of a method in VASP, whose static constant erred by about 25% against measured oxides. That one was 1.6 to 1.8 times too high for five of nine films with much La or Zr, and only 0.4 to 0.6 of the four highest measured constants, those of Nb₂O₅, SrTa₂O₆, LaLuO₃ and a bismuth borate.", "electronic_dielectric_constant": 4.28, "static_dielectric_constant": 18.9, "mean_born_charges_e": {"Hf": 5.02, "Nb": 5.52, "O": -2.47}}, "run_times": ["r²SCAN+rVV10 relaxation, perturbation theory with a field and Allen–Feldman sums in our DFT code (101 atoms): 897 s on 16 vCPUs (AMD EPYC)."]}